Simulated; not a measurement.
{"formula": "Nb2Se9", "space_group": "P-1", "property": "point defect", "of": {"defect": "P on Se's site", "site": ["Se", "2i", 0.0759, 0.8405, 0.1747]}, "method": {"name": "DD-RSH-CAM supercell at one k-point, with the atoms held where r²SCAN+rVV10 left them after a search in PBEsol, and corrected for its size", "program": "VASP 6.6.1, with our DFT code for the band gap and the permittivities, and pydefect 0.10.1 for the correction", "known_error": "Four deep acceptors' levels were 0.4 to 1.2 eV deeper than measured."}, "notes": ["VASP then ran DD-RSH-CAM on three of the defect's structures and on the perfect cell, with the atoms held. Those are the states that were stable in r²SCAN or might become so, and the hybrid hasn't tested any other charge. The valence-band top is the perfect cell's highest level, moved by r²SCAN's step from its k-point to the true top, and the gap of 1.6 eV is DD-RSH-CAM's by our DFT code. DD-RSH-CAM's share of exact exchange falls from 100% at short range to 12% at long range, which is the inverse of the crystal's electronic permittivity, and is half way between at 0.4 Å. Where a band edge is made of d levels whose shell isn't full, DD-RSH-CAM's gap can be far too wide: by 1 to 3 eV in the monoxides from MnO to NiO (Liu et al., 2020, J. Phys.: Condens. Matter 32, 015502). In our tests it is 0.7 eV too wide in TiO₂, whose shell is empty, and in LiCoO₂, whose cobalt has no moment, it is 6.5 eV where HSE06 gives 4.2.", "Only the nearest neighbours are listed, so longer bonds may be left out."], "caution": "The crystal's structure or ground state is in some doubt; see the notes after the results.", "structure": {"cell": {"a": 8.213, "b": 8.351, "c": 8.464, "alpha": 98.83, "beta": 94.66, "gamma": 91.96}, "sites": [["Nb", "2i", 0.0838, 0.1375, 0.1023], ["Nb", "2i", 0.4109, 0.4022, 0.3626], ["Se", "2i", 0.0515, 0.5936, 0.7793], ["Se", "2i", 0.0759, 0.8405, 0.1747], ["Se", "2i", 0.1089, 0.2878, 0.4146], ["Se", "2i", 0.1666, 0.0258, 0.8104], ["Se", "2i", 0.2303, 0.4265, 0.0884], ["Se", "2i", 0.311, 0.6824, 0.5046], ["Se", "2i", 0.4046, 0.0954, 0.1913], ["Se", "2i", 0.4646, 0.3039, 0.6445], ["Se", "2i", 0.4734, 0.6889, 0.917]], "relaxed_in": "r²SCAN+rVV10", "starting_structure": "a calculated one from the Materials Project"}, "values": {"host_band_gap_eV": 1.64, "stable_charges": [1, 0, -1], "transition_levels": [{"charges": "+1/0", "above_valence_band_eV": 0.14, "below_conduction_band_eV": 1.5}, {"charges": "0/-1", "above_valence_band_eV": 1.03, "below_conduction_band_eV": 0.61}]}, "ground_state": {"method": "r²SCAN+rVV10", "program": "our DFT code", "energy_above_hull_meV_per_atom": 0, "magnetic_order": "none"}, "notes_on_the_results": {"notes": ["Charges from +1 to −1 were calculated, in a supercell of 66 atoms whose images lie 11.9 Å apart. There, at one mean-value k-point, away from Γ, VASP relaxed eight defect structures with PBEsol, and then, with r²SCAN+rVV10, the best at each charge that the defect held. A relaxation stops, often at its first step in the second functional, once it is predicted to gain under 4 meV more in the first or 8 meV in the second, and that gain is counted. One that runs out of steps may have up to 50 meV left. The size correction (after Kumagai and Oba) uses a static permittivity of 7 to 22 by axis. Of three sites it is on the one that is lowest at a charge of −1, by 0.03 and 0.14 eV in PBEsol. Its other charges were started only there, and on another site its levels may differ. Of the nine sites that Se has, only three were calculated.", "As the Fermi level rises through the gap, the defect's charge goes from +1 to 0, then −1. (+1/0) lies 0.14 eV above the valence-band top and 1.50 eV below the conduction-band bottom. (0/−1) lies 1.03 eV above the valence-band top and 0.61 eV below the conduction-band bottom.", "Counting from the valence-band top, the study from r²SCAN+rVV10's energies, in HSE06's gap of 1.5 eV, has (+1/0) at 0.15 eV; (0/−1) at 0.83 eV. That puts (+1/0) 1.33 eV and (0/−1) 0.65 eV below HSE06's conduction-band bottom.", "At a charge of −1, it has 1 Se at 2.23 Å and 2 Nb at 2.52 to 2.57 Å, where Se had 1 Se at 2.32 Å and 2 Nb at 2.64 Å. At a charge of 0, with one unpaired electron and 88% of the atoms' spin on two Nb, it has 1 Se at 2.24 Å and 2 Nb at 2.50 to 2.57 Å, where Se had 1 Se at 2.32 Å and 2 Nb at 2.64 Å. At a charge of +1, it has 1 Se at 2.25 Å and 2 Nb at 2.48 to 2.60 Å, where Se had 1 Se at 2.32 Å and 2 Nb at 2.64 Å.", "The remaining notes are on the crystal's structure and ground state.", "At its size, the gap in r²SCAN+rVV10 is typically 20 to 40% too narrow, by our tests, and can be under half the real one."]}, "run_times": {"this_property": ["Our DFT code, r²SCAN DFPT permittivity and Born charges with their ground state (22 atoms, 48 k-points, further k-points of its own for the field's response): 2.5 min on 16 vCPUs (AMD EPYC).", "Our DFT code, RPA@r²SCAN dielectric matrix at one q-point with its ground state (22 atoms, 1 k-point, 2,382 empty bands, 100 eV screening cutoff): 64 s on 16 vCPUs (AMD EPYC).", "Our DFT code, DD-RSH-CAM single point (22 atoms, 24 k-points): 6.0 min on 32 vCPUs (AMD EPYC).", "Our DFT code, DD-RSH-CAM's screened stand-in single point with band energies (22 atoms, 24 k-points, bands at 3 k-points): 6.8 min on 32 vCPUs (AMD EPYC).", "Our DFT code, r²SCAN single point, 2 runs (22 atoms): 9 s (3×3×3 k-mesh) and 18 s (80 k-points) on 16 vCPUs (AMD EPYC).", "Our DFT code, r²SCAN single point with band energies, 4 runs (22 atoms): from 10 s (36 k-points, bands at 4 k-points) to 52 s (48 k-points, bands at 151 k-points) on 16 vCPUs (AMD EPYC), summing to 1.9 min.", "Our DFT code, HSE06 single point with band energies (22 atoms, 24 k-points, bands at 3 k-points): 6.0 min on 32 vCPUs (AMD EPYC).", "Our DFT code, r²SCAN DFPT Γ-point phonons, permittivity and Born charges with their ground state (22 atoms, 48 k-points, further k-points of its own for the field's response): 6.9 min on 16 vCPUs (AMD EPYC).", "pydefect, finite-size charge corrections, 10 runs: 2 to 3 s each on 4 vCPUs (AMD EPYC), summing to 23 s.", "Its runs, timed or not, include those on the perfect crystal, and the semilocal search for the defect's structures."]}}